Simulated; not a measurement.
{"formula": "GaCrTeO6", "space_group": "P4_2nm", "property": "dielectric response", "method": {"name": "r²SCAN+U (U = 1 eV on Cr) finite displacements for the vibrations and the Born charges, by forces and Berry phases, and HSE06 perturbation theory for the electronic permittivity, at 0 K, in its magnetic order and averaged over that order's domains", "program": "dft", "known_error": "In our tests of this method on magnetic insulators in which HSE06 gave a value, most of them with a U, the electronic permittivity was typically 5% from the measured one (12 crystals, whose mean errors reached 10%), and the static one typically 7% (15, many measured at room temperature, whose mean errors reached 21%)."}, "notes": ["Perturbation theory here doesn't take r²SCAN with spin, so the electronic permittivity is HSE06's, on the same structure.", "The indices and the reflectance, at normal incidence, hold well below the gap and above the vibrations, and the polarisability is by Clausius and Mossotti's relation. A single permittivity is a mean over directions, and the single index and the reflectance follow from the mean electronic permittivity. The principal indices are listed lowest first, and the birefringence is their spread.", "Tensors have x along a and y in the plane of a and b, and a Born tensor is that of the atom at its site's listed position, with a row for each direction of the field. An element's sites are numbered in the structure's order.", "The listed frequencies are harmonic, at Γ and transverse, with each degenerate set given once. Stability away from Γ wasn't calculated.", "The static permittivity is for a cell that keeps its shape, so it leaves out any part from a piezoelectric strain.", "The values leave out spin–orbit coupling.", "The remaining notes are on the crystal's structure and ground state.", "In our tests on oxides, the gap in r²SCAN with a U missed measured ones by 0.5 eV on average, and was about as often too wide as too narrow.", "r²SCAN+U can choose the wrong magnetic order, or give one to a crystal that really has none."], "structure": {"cell": {"a": 4.556, "c": 9.022}, "sites": [["Ga", "2a", 0, 0, 0], ["Cr", "2a", 0, 0, 0.331], ["Te", "2a", 0, 0, 0.6658], ["O", "4c", 0.1925, 0.1925, 0.829], ["O", "4c", 0.1932, 0.1932, 0.5026], ["O", "4c", 0.1992, 0.1992, 0.1644]], "relaxed_in": "r²SCAN+U (U = 1 eV on Cr)", "starting_structure": "a calculated one from the Alexandria database"}, "values": {"static_permittivity": 10.9, "electronic_permittivity": 4.24, "ionic_permittivity": 6.68, "refractive_index": 2.06, "principal_refractive_indices": [2.014, 2.014, 2.145], "birefringence": 0.131, "reflectance_below_the_gap": 0.12, "electronic_polarisability_Å3_per_formula_unit": 11.6, "static_permittivity_tensor": [[11.3, 0, 0], [0, 11.3, 0], [0, 0, 10.1]], "electronic_permittivity_tensor": [[4.06, 0, 0], [0, 4.06, 0], [0, 0, 4.6]], "born_charges_e": [{"site": "Ga", "mean": 3.54, "tensor": [[3.44, -0.42, 0], [-0.42, 3.44, 0], [0, 0, 3.74]]}, {"site": "Cr", "mean": 3.34, "tensor": [[3.15, -0.56, 0], [-0.56, 3.15, 0], [0, 0, 3.72]]}, {"site": "Te", "mean": 5.47, "tensor": [[5.39, -0.76, 0], [-0.76, 5.39, 0], [0, 0, 5.64]]}, {"site": "O1", "mean": -2.06, "tensor": [[-2.07, -0.84, -0.2], [-0.84, -2.07, -0.2], [-0.11, -0.11, -2.06]]}, {"site": "O2", "mean": -2.0, "tensor": [[-1.79, -0.59, -0.04], [-0.59, -1.79, -0.04], [-0.12, -0.12, -2.4]]}, {"site": "O3", "mean": -2.12, "tensor": [[-2.13, -0.93, 0.14], [-0.93, -2.13, 0.14], [0.29, 0.29, -2.09]]}], "infrared_active_frequencies_cm-1": [128, 172, 225, 278, 294, 309, 310, 330, 354, 378, 470, 503, 523, 549, 586, 598, 619, 622, 650, 671, 754, 773], "permittivity_that_each_adds": [0.0, 0.02, 1.09, 0.23, 0.02, 0.17, 1.06, 0.11, 0.9, 0.02, 0.13, 1.62, 0.0, 0.27, 0.01, 0.0, 0.21, 0.04, 0.75, 0.0, 0.0, 0.01], "other_optical_frequencies_cm-1": [132, 196, 220, 272, 272, 329, 346, 396, 415, 557, 630, 669, 689, 761, 792], "highest_polar_longitudinal_frequency_cm-1": 799}, "ground_state": {"method": "r²SCAN+U", "program": "dft", "energy_above_hull_meV_per_atom": 0, "magnetic_order": "antiferromagnetic"}, "notes_on_the_results": {"notes": ["Of the 6.68 that the ions add to the mean permittivity, 1.62 comes from the vibration at 503 cm⁻¹ (kinetic energy 68% O, 19% Cr and 11% Te), 1.09 from that at 225 cm⁻¹ (74% Ga and 13% O) and 1.06 from that at 310 cm⁻¹ (64% O, 19% Te and 15% Cr). The polar vibrations' mean frequency, weighted by what each adds and taken over inverse squares, is 344 cm⁻¹.", "The lowest optical vibration's kinetic energy is 53% Te, 35% Ga and 10% O, and the highest one's 99% O.", "For comparison, the crystal was relaxed again and calculated wholly in PBEsol, with a U of 2.8 eV on Cr. Its volume there is 0.4% larger. Its gap on the k-mesh is then 1.58 eV. That gives a mean electronic permittivity of 5.13 and a static one of 12.2, with the lowest vibration at 117 cm⁻¹. That relaxation, and any run in PBEsol with phonons or Berry phases, count in this record's times, but not in its values."]}, "run_times": {"this_property": ["r²SCAN+U finite-difference Γ-point phonons with their ground state (36 atoms, 54 k-points, spin-polarised): 25 min on 16 vCPUs (AMD EPYC).", "r²SCAN+U single point with Berry-phase polarisation, 55 runs (36 atoms, 112 k-points, spin-polarised): 48 s to 1.8 min each on 16 vCPUs, summing to 75 min.", "HSE06 single point (36 atoms, 12 k-points, spin-polarised): 60 s on 16 vCPUs (AMD EPYC).", "HSE06 DFPT permittivity and Born charges with their ground state (36 atoms, 12 k-points, further k-points of its own for the field's response, spin-polarised): 7.7 min on 32 vCPUs (AMD EPYC).", "PBEsol+U single point (36 atoms, 24 k-points, spin-polarised): 30 s on 4 vCPUs (AMD EPYC).", "PBEsol+U single point (36 atoms, 96 k-points, spin-polarised): 26 s on 16 vCPUs (AMD EPYC).", "PBEsol+U relaxation (36 atoms, 24 k-points, spin-polarised, 6 steps): 24 s on 16 vCPUs (AMD EPYC).", "PBEsol+U single point with band energies, 2 runs (36 atoms, 96 k-points, spin-polarised): 40 s (bands at 20 k-points) and 64 s (bands at 67 k-points) on 16 vCPUs (AMD EPYC).", "PBEsol+U DFPT Γ-point phonons, permittivity and Born charges with their ground state (36 atoms, 54 k-points, further k-points of its own for the field's response, spin-polarised): 5.8 min on 16 vCPUs (AMD EPYC).", "Together these used 33 vCPU-hours."]}}